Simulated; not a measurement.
{"title": "Diffusion of Sn through Ti₅Si₃, by Ti vacancies", "series": ["Guests in Ti₅Si₃, on the Ti site", "Sn in silicides, on a metal's site"], "method": "Plane-wave PAW DFT in our DFT code, in a neutral periodic cell of the ideal crystal, of fixed size, at 0 K, with no zero-point energy or spin–orbit coupling. The learned potential PET-OMat-S 1.0 proposed starting structures, and gives none of the values. r²SCAN relaxed them with quicker settings: a 2×2×2 k-mesh, a smearing of 0.2 eV, coarser grids, larger cores for a host's late metals, and plane waves that fade out around 390 eV. r²SCAN's energies are single points at those structures, on a 5×5×5 mesh (interpolated from a coarser one) with that cutoff at 390 eV and a search for lower electronic and magnetic states, and are extrapolated from a smearing of 0.1 eV to none. PBEsol, RPBE and optB86b-vdW gave single points on the coarse mesh, with spin only where r²SCAN has moments and with those structures stretched to each one's own lattice, and take r²SCAN's correction for the mesh.", "search": "The potential found 29 forms and tried 104 paths between them. r²SCAN then made 16 relaxations, screened the saddles that could matter by single points, and made 4 climbing-image elastic bands, from bent starts. No saddle's vibrations were calculated. The search allows one vacancy, within 5.7 Å of the guest, and at most one host atom on a wrong site, so it leaves out clusters of vacancies. This is diffusion through the perfect lattice, while in a real film grain boundaries are often much faster.", "definitions": "The migration barrier is the highest saddle of the lowest path found on which the guest can travel without end, over the defect's lowest form. The pair has to travel as a whole, so the vacancy must also get round the guest, or leave it and come back. A binding energy is positive where the two attract. The activation energies are the highest saddle over the lone guest on its site, with and without the cost of making the vacancy, and hold at low temperature while few guests are paired. But where a vacancy costs less than the binding energy, most guests on these sites are paired in equilibrium, so the one with equilibrium vacancies counts from the pair, and equals the migration barrier. Clusters aren't allowed for. A guest that prefers another sort of site has to pay that difference too. A removed host atom goes to a reservoir at either of two limits. Each is where the host meets that pure element (hexagonal close-packed Ti; diamond-cubic Si) or, if that comes first, where the other element's vacancies cost nothing. Each method has its own limits, which are named as in r²SCAN. These are outer bounds, which ignore antisites, the host's other compounds and any that the guest would form. A relaxation volume is by how much the defect would swell the crystal at a fixed shape (which the bulk modulus also assumes), and directions are on the conventional cell's three axes.", "known_errors": "Against measurements, the main method's activation energies with equilibrium vacancies, taken at a pure element's chemical potential or midway between the two and not at these records' narrower limits, were 51% off on average (2.25 eV, and at worst 101% too high, for Mo in MoSi₂) for 10 cases in TiC, ZrC, NbC, NiAl, MoSi₂, TiSi₂, CoSi₂ and TiN, and 9 were too high. That misses our mark for the values. The other functionals erred alike. The cell's size and the search's limits explain a part. The rest, which wasn't tested, is probably that real samples are off stoichiometry, and diffuse by clusters of defects or along boundaries. So diffusion in a real film may be many decades faster. The barrier wasn't checked apart from the other terms. In tests, a final mesh 1.6 times as dense moved 9 barriers by 0.01 eV on average (0.4% of their size, and 0.03 eV at most), and 21 vacancies' formation energies by 0.03 eV on average (1.4% of their size, and 0.13 eV at most). Cells of twice the size moved 14 barriers by 0.09 eV on average (3.0% of their size, and 0.39 eV at most), and 12 vacancies' formation energies by 0.07 eV on average (2.3% of their size, and 0.29 eV at most). VASP in our DFT code's place moved 7 barriers by 0.01 eV on average (0.3% of their size, and 0.02 eV at most), and 4 vacancies' formation energies by 0.01 eV on average (0.3% of their size, and 0.02 eV at most). The search can miss a lower path or form. Of 53 routes that a test searched again, twice as hard and with other potentials, 4 ended with a saddle or a resting form over 0.1 eV lower, and 2 with one that much higher, by up to 23% of the barrier. Binding energies are less sure in proportion. The denser mesh moved 7 of them by 0.03 eV on average (9% of their size, and 0.06 eV at most), and the larger cells moved 10 by 0.04 eV (10%, and 0.14 eV at most).", "doubts": ["Some of these results are doubtful; see the notes after them."], "host": {"name": "Ti₅Si₃", "structure": "Mn₅Si₃ type", "space_group": "P6_3/mcm (193)", "r²SCAN lattice constants, Å": [7.444, 7.444, 5.113], "r²SCAN bulk modulus, GPa": 148, "supercell": "144 sites, at least 12.89 Å from their images", "formation energy, eV per atom": {"r²SCAN": -0.81, "PBEsol": -0.84, "RPBE": -0.75, "optB86b-vdW": -0.78}, "r²SCAN chemical potentials, in eV from the pure elements'": {"Ti-rich": {"Ti": 0.0, "Si": -2.17}, "Si-rich": {"Ti": -1.3, "Si": 0.0}}}, "values": {"migration barrier, eV": {"r²SCAN": 2.61, "PBEsol": 2.59, "RPBE": 2.36, "optB86b-vdW": 2.5}, "vacancy's formation energy, eV": {"against pure Ti": {"r²SCAN": 2.87, "PBEsol": 3.0, "RPBE": 2.67, "optB86b-vdW": 2.82}, "Ti-rich": {"r²SCAN": 2.87, "PBEsol": 3.0, "RPBE": 2.67, "optB86b-vdW": 2.82}, "Si-rich": {"r²SCAN": 1.56, "PBEsol": 1.66, "RPBE": 1.47, "optB86b-vdW": 1.58}}, "activation energy with equilibrium vacancies, eV": {"Ti-rich": {"r²SCAN": 5.14, "PBEsol": 5.25, "RPBE": 4.71, "optB86b-vdW": 5.0}, "Si-rich": {"r²SCAN": 3.84, "PBEsol": 3.91, "RPBE": 3.51, "optB86b-vdW": 3.76}}, "binding energy of the lowest pair, eV": {"r²SCAN": 0.33, "PBEsol": 0.33, "RPBE": 0.32, "optB86b-vdW": 0.32}, "activation energy at a fixed concentration of vacancies, eV": {"r²SCAN": 2.27, "PBEsol": 2.25, "RPBE": 2.04, "optB86b-vdW": 2.18}, "the path's highest hop that moves the guest": {"in which": "the guest moves 2.8 Å", "its top over the lowest pair, eV": {"r²SCAN": 0.84, "PBEsol": 0.91, "RPBE": 0.75, "optB86b-vdW": 0.78}}, "directions": "That barrier is for travel along [0 0 1] or any equivalent. A vacancy that goes further than 5.7 Å from the guest wasn't tried, and might open more directions at that barrier.", "migration barrier in all three dimensions (an upper bound), eV": {"r²SCAN": 3.63, "PBEsol": 3.56, "RPBE": 3.3, "optB86b-vdW": 3.51}, "agreement": "r²SCAN, PBEsol, RPBE and optB86b-vdW put the migration barrier from 2.36 to 2.61 eV, a spread of 10% of r²SCAN's value."}, "rates": {"about": "Each is log₁₀ of a rate in s⁻¹, as ν exp(−E/kT) with that functional's energy. ν is 5.2 THz, the frequency in a sine-shaped well of the limiting hop's r²SCAN height, length and mass. That leaves out the entropy and the number of equivalent hops, which can add two or more decades, and an error of 0.1 eV is 0.75 decades at 400 °C.", "one pair's passages over the highest saddle": {"100 °C": {"r²SCAN": -22.5, "PBEsol": -22.2, "RPBE": -19.2, "optB86b-vdW": -21.1}, "400 °C": {"r²SCAN": -6.8, "PBEsol": -6.6, "RPBE": -5.0, "optB86b-vdW": -6.0}, "800 °C": {"r²SCAN": 0.5, "PBEsol": 0.6, "RPBE": 1.6, "optB86b-vdW": 1.0}}}, "the lowest form, in r²SCAN": {"form": "The guest is on a site of Ti, 0.21 Å from its centre. Empty site: Ti (3.2 Å from the guest).", "guest's nearest atoms' distances, Å": {"Si": [2.67, 2.68, 2.98, 3.0, 3.05], "Ti": [3.05, 3.06, 3.11, 3.12, 3.14, 3.14, 3.16, 3.2, 3.21]}, "guest's moment, μB": 0.0, "relaxation volume, Å³": -1.2, "atoms around the guest (x y z from it, Å)": "Si -2.39 -1.19 -0.02; Si 2.24 1.48 -0.01; Si 1.49 -2.58 0.05; Si 0.67 -1.16 2.68; Si 0.67 -1.14 -2.75; Ti 0.13 3.05 -0.01; Ti -2.71 1.42 -0.02; Ti -1.74 -0.20 2.57; Ti 1.03 1.42 2.59; Ti -1.74 -0.18 -2.60; Ti 1.04 1.42 -2.60; Ti 2.85 -0.75 -1.16; Ti -0.77 -2.83 -1.30; Ti -0.79 -2.84 1.28"}, "the highest saddle, in r²SCAN": {"on a hop in which": "an atom of Ti moves 3.07 Å", "that atom's nearest atoms' distances, Å": {"Si": [2.43, 2.43, 2.48], "Ti": [2.68], "Sn": [2.76]}, "guest's nearest atoms' distances, Å": {"Si": [2.62, 2.8, 2.92, 3.12], "Ti": [2.76, 2.91, 2.93, 2.96, 3.06, 3.18, 3.23, 3.23, 3.39]}, "guest's moment, μB": 0.0, "relaxation volume, Å³": 7.6, "atoms around the guest (x y z from it, Å)": "Si -2.25 -1.32 0.26; Ti 2.00 0.24 1.88; Si 2.38 1.48 -0.17; Ti -1.62 -0.33 -2.39; Si 0.82 -1.25 -2.51; Ti -2.62 1.30 0.24; Ti 0.28 2.94 0.21; Ti 1.19 1.34 -2.49; Si 1.65 -2.63 0.36; Ti -0.60 -2.94 -1.03; Ti 2.98 -0.85 -0.92; Ti -1.55 -0.30 2.82; Ti -0.62 -2.95 1.56"}, "path": {"about": "Energies here are r²SCAN's with the quicker settings, over form A, which is the lowest with the final ones. These hops can be repeated without end, and each round advances the guest by 2.56 Å along [0 0 1] on average.", "forms": {"A": {"energy, eV": 0.0, "form": "The guest is on a site of Ti, 0.21 Å from its centre. Empty site: Ti (3.2 Å from the guest)."}, "B": {"energy, eV": 0.59, "form": "The guest is on a site of Ti, 0.3 Å from its centre. Empty site: Ti (3.0 Å from the guest)."}}, "hops": [{"from": "A", "to": "B", "in which": "an atom of Ti moves 3.07 Å", "top, eV": 2.57}, {"from": "B", "to": "B", "in which": "the guest moves 2.8 Å", "top, eV": 0.82}, {"from": "B", "to": "A", "in which": "an atom of Ti moves 3.07 Å", "top, eV": 2.57}, {"from": "A", "to": "A", "in which": "an atom of Ti moves 2.29 Å", "top, eV": 1.47}]}, "notes_on_the_results": {"doubts": ["A host atom's hop limits the path, and atoms can take wrong sites well under its top. Cycles with two host atoms on wrong sites weren't tried, so the barrier is an upper bound."]}, "run_times": ["r²SCAN relaxation of the perfect supercell, in our DFT code (144 atoms): 132 s on 16 vCPUs (AMD EPYC).", "r²SCAN single points at the full cutoff, on the fine mesh with a search for lower electronic states, and on the coarse mesh, in our DFT code, 7 runs (143 to 144 atoms): 1,015 to 3,376 s each on 32 vCPUs (AMD EPYC, Intel Xeon).", "single points in PBEsol, RPBE, optB86b-vdW, in our DFT code, 4 runs (143 to 144 atoms): 230 to 2,505 s each on 8 vCPUs (AMD EPYC).", "relaxations of a reference crystal or molecule in each functional, in our DFT code, 8 runs (2 to 16 atoms): 5 to 49 s each on 8 vCPUs (AMD EPYC).", "a search for forms and paths with the learned potential PET-OMat-S 1.0, which only proposes structures (143 atoms): 574 s on 8 vCPUs (Intel Xeon).", "a stretch of the search for the lowest path, which is many r²SCAN relaxations and elastic bands, in our DFT code, 2 runs (143 atoms): 1,268 to 2,757 s each on 16 vCPUs (AMD EPYC, Intel Xeon).", "a search for single sites' forms with the learned potential PET-OMat-S 1.0, which only proposes structures, 2 runs (143 to 144 atoms): 230 to 348 s each on 4 vCPUs (AMD EPYC).", "r²SCAN relaxations of one site, in our DFT code, 2 runs (143 to 144 atoms): 284 to 1,267 s each on 8 vCPUs (AMD EPYC, Intel Xeon)."]}